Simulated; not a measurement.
{"fragment": "AlH2Cl", "formula": "AlH2Cl", "face": "η₂-CuAl(001)", "about": "Part of a network of reactions for the thermal atomic layer deposition of CuAl on itself. The slab was cut from the crystal at rev-vdW-DF2's lattice (a = 12.064, b = 4.085, c = 6.914 Å), and is 11.3 Å thick, with its lowest 70% of atoms held and Al and Cu outermost. That cell is monoclinic, with β = 124.9°. In rev-vdW-DF2 it had the lowest surface energy of 43 endings of 6 low-index faces that aren't polar, each in its smallest cell, at chemical potentials midway between those of the film's equilibria with its two neighbouring solids. In rev-vdW-DF2's tests of this slab with Cl, CO and an adatom, a finer k-mesh than the energies' moved an energy of adsorption by up to 0.02 eV (1.6%), a wider cell (where the site was the same) by 0.01 eV (1.1%), and more held layers by 0.05 eV (3.6%), where the percentages are of those energies' mean size. The film is taken to be this form of the crystal, though it may grow in another, or be amorphous.", "method": "Plane-wave PAW DFT. rev-vdW-DF2 made the structures and vibrations, from starts that learned potentials proposed, and r²SCAN+rVV10, optB88-vdW and RPBE are single points on those structures. optB88-vdW is close kin to rev-vdW-DF2, so their agreement shows little, and RPBE has no dispersion, so it binds large fragments too weakly. A star marks what is adsorbed. Each fragment is alone in its cell on a clean face, where a film that grows is crowded and rough. Energies are electronic, with no zero-point energy unless they say so. The slab is Al60Cu55, with its lowest 80 atoms held, in a cell of 1.23 nm² by 27.5 Å, with a dipole correction. Its k-mesh is 2×2 shifted for structures and 3×3 shifted for energies, which are extrapolated from a Gaussian smearing of 0.2 eV. Each energy had a search for lower electronic states. rev-vdW-DF2's also tested for a magnet, and the other methods have spin only where it found one. Free molecules and solids were relaxed in rev-vdW-DF2 too, in cells and meshes of their own, and each method has one cutoff for them and the slab. Atoms count as bonded within 1.22 times the sum of their covalent radii plus 0.1 Å, and hollows of different stacking aren't told apart. Wavenumbers are with the slab held still, so by the reduced mass the stretch of a bond to one of its atoms is too low, by up to about half where that atom is much the lighter.", "search": "The learned potential PET-MAD relaxed 40 starts, which were made by docking it at random sites. It then tried 16 changes to the lowest. Another learned potential relaxed 96 more starts. DFT relaxed 4 of the proposed structures.", "known_errors": ["Against 9 binding energies of H, O and small molecules on Ru, Rh and Ir, derived from measurements, the mean absolute error was 0.33 eV (29% of the mean size) in rev-vdW-DF2, 0.49 (43%) in r²SCAN+rVV10, 0.33 (29%) in optB88-vdW and 0.29 (25%) in RPBE. In rev-vdW-DF2, all of them were too strong. RPBE's error is mostly that of NH₃ and two alkanes, which it binds too weakly or not at all. In rev-vdW-DF2, 7 differences between them of over 0.2 eV (0.61 on average) were 25% off, and 100% had the right sign. So rev-vdW-DF2 missed our pass mark (0.2 eV and 25%, with differences under 50% off and 85% right in sign). Trends between faces are barely tested. No measured case had a halogen, a precursor or a large ligand, or was on Mo or a compound.", "In all 26 whole reactions that were checked against tabulated enthalpies (of metal halides, carbonyls and RuO₄), all four methods put the way from the gaseous precursor to the film too far uphill, by a mean 1.6 to 1.9 eV a molecule (47% to 57% of the mean size). Their spread doesn't show this error, and how it's shared among the steps is unknown.", "A random 75 early fragments were searched again, about three times as hard and from another seed. In rev-vdW-DF2 that found a state over 0.1 eV lower (3% of a mean formation energy) in 6 of them, by at most 0.8 eV. The larger ones among them had had about 50 to 65 starts on PET-MAD, where later ones have 112."], "first_starts_that_became_something_else_on_PET-MAD": {"AlHCl* + H*": 4, "AlH2* + Cl*": 1}, "adsorption_energy_eV": {"reaction": "AlH2Cl(g) → AlH2Cl*", "rev-vdW-DF2": -2.1, "r²SCAN+rVV10": -2.35, "optB88-vdW": -2.12, "RPBE": -1.63, "range": "0.72 eV, 35% of their mean size (0.25 eV without RPBE)", "signs": "agree"}, "formation_energy_eV": {"reaction": "Al(solid) + HCl(g) + 0.5 H2(g) → AlH2Cl*", "rev-vdW-DF2": -2.28, "r²SCAN+rVV10": -2.45, "optB88-vdW": -2.51, "RPBE": -1.83, "range": "0.68 eV, 30% of their mean size (0.23 eV without RPBE)", "signs": "agree"}, "desorption": {"about": "Whole, by detailed balance with an ideal gas, assuming that every collision sticks with no barrier, on 15 sites a nm². It may react sooner. The adsorbate's atoms vibrate harmonically on a rigid slab, with imaginary modes and those under 50 cm⁻¹ raised to that, which understates the entropy of what is loosely bound.", "°C": [200, 300, 400], "rev-vdW-DF2_zero_point_change_on_adsorbing_eV": 0.07, "free_energy_of_adsorption_at_10_Pa_eV": {"rev-vdW-DF2": [-0.81, -0.56, -0.31], "r²SCAN+rVV10": [-1.06, -0.8, -0.55], "optB88-vdW": [-0.83, -0.58, -0.33], "RPBE": [-0.34, -0.08, 0.17]}, "log10_rate_constant_per_s": {"rev-vdW-DF2": [-4.7, -0.9, 1.6], "r²SCAN+rVV10": [-7.3, -3.1, -0.2], "optB88-vdW": [-4.9, -1.1, 1.5], "RPBE": [0.4, 3.2, 5.2], "range": [7.7, 6.3, 5.4], "range_without_RPBE": [2.6, 2.2, 1.8]}}, "in_rev-vdW-DF2": {"bonded": "Al to 3 Al and 1 Cu; H to 1 Al (×2)", "bonds_to_the_slab_Å": {"Al1–Cu(s)": [2.58], "Al1–Al(s)": [2.71, 2.78, 3.05], "H3–Al(s)": [1.75], "H4–Al(s)": [1.72]}, "own_bonds_Å": {"Al1–Cl2": 2.13, "Al1–H3": 1.74, "Al1–H4": 1.76}, "bader_charge_e": -0.7, "bader_charges_e": {"Al1": 1.75, "Cl2": -0.81, "H3": -0.81, "H4": -0.84}, "work_function_eV": {"clean": 4.09, "with_it": 4.74}, "d_band_centre_of_the_bonded_atoms_when_clean_eV": -3.45, "largest_move_of_a_slab_atom_Å": 0.33, "wavenumbers_cm-1": "46 55 109 176 205 491 512 639 1039 1171 1365 1496", "poses_and_their_eV_above_it_on_the_structures_mesh": [["Al to 3 Al and 1 Cu; H to 1 Al (×2)", 0.0], ["Al to 2 Al and 1 Cu; Cl to 1 Al; H to 1 Al", 0.05], ["Al to 3 Al and 1 Cu; H to 1 Al (×2)", 0.06], ["Al to 2 Al and 1 Cu; H to 1 Al (×2)", 0.22]], "structure_Å": "Al1 0.00 0.00 1.74; Cl2 0.09 -0.58 3.79; H3 0.95 1.44 1.63; H4 -1.44 1.02 1.65; Al(s) 1.34 2.18 0.09; Cu(s) -0.93 -1.65 -0.01; Al(s) -2.05 0.63 0.09; Al(s) 1.55 -1.52 0.01"}, "run_times": ["a search for a fragment's poses with the learned potential PET-MAD (119 atoms): 382 s on 16 vCPUs (Intel Xeon).", "relaxations with a learned potential, and not DFT (119 atoms): 13 s on one shared H100.", "rev-vdW-DF2 relaxation of a slab, 5 runs (115 to 119 atoms): 109 to 256 s each on 16 vCPUs (AMD EPYC, Intel Xeon).", "rev-vdW-DF2 single point on a slab, with a search for lower electronic states, 4 runs (115 to 119 atoms): 61 to 699 s each on 16 vCPUs (Intel Xeon).", "r²SCAN+rVV10 single point on a slab, with a search for lower electronic states, 2 runs (115 to 119 atoms): 171 to 429 s each on 16 vCPUs (AMD EPYC, Intel Xeon).", "optB88-vdW single point on a slab, with a search for lower electronic states, 2 runs (115 to 119 atoms): 66 to 266 s each on 16 vCPUs (AMD EPYC, Intel Xeon).", "RPBE single point on a slab, with a search for lower electronic states, 2 runs (115 to 119 atoms): 43 to 64 s each on 16 vCPUs (AMD EPYC, Intel Xeon).", "rev-vdW-DF2 force constants of an adsorbate by finite differences in the DFT code (119 atoms): 598 s on 16 vCPUs (Intel Xeon)."]}